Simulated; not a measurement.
{"formula": "WMoRh", "space_group": "I4mm", "property": "Bader charges", "method": {"name": "r²SCAN, with Bader's analysis of the density", "program": "our DFT code", "known_error": "In our tests on over 100 crystals, our DFT code's and VASP's mean charges of an element differed by 0.01 e in the median, and by about 0.3 e at most, in perchlorates, where our DFT code's match a calculation with all the electrons."}, "notes": ["A Bader charge is not an oxidation state: in a salt it's usually smaller, and in an alloy it also counts how the atoms share the space.", "Our own script averages the atoms' charges, and gives any maximum of the density on a bond between two like atoms of a non-metal or metalloid to those atoms.", "Electrons between the atoms, as in an electride, count as an atom's unless the density has a maximum there.", "The values leave out spin–orbit coupling."], "structure": {"cell": {"a": 2.71, "c": 12.291}, "sites": [["W", "2a", 0, 0, 0], ["Mo", "2a", 0, 0, 0.3181], ["Rh", "2a", 0, 0, 0.6582]], "relaxed_in": "r²SCAN", "starting_structure": "a calculated one from the Alexandria database"}, "values": {"mean_charges_e": {"W": 0.31, "Mo": 0.4, "Rh": -0.71}, "mean_basin_volumes_Å3": {"W": 15.4, "Mo": 14.5, "Rh": 15.3}}, "ground_state": {"method": "r²SCAN", "program": "our DFT code", "energy_above_hull_meV_per_atom": 102, "magnetic_order": "none"}, "notes_on_the_results": {"notes": ["The remaining notes are on the crystal's structure and ground state.", "The crystal's relaxation began in space group Fmm2 with 3 atoms in the primitive cell, and ended within 0.03 Å of the higher symmetry of space group I4mm."]}, "run_times": {"this_property": ["Our DFT code, r²SCAN single point with Bader charges (3 atoms, 4,608 k-points): 31 s on 4 vCPUs (Intel Xeon)."]}}